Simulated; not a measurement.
{"formula": "Bi2TiO5", "space_group": "Pnma", "property": "relaxed structure and formation energy", "method": {"name": "r²SCAN", "program": "dft", "known_error": "On oxides and halides in our tests, it missed measured formation enthalpies by 0.07 eV per atom and volumes by 1% on average. Its competing phases and elements may have used any of our builds. Put on one zero, their energies agreed within 0.13 meV per atom in nine of ten, but about one magnetic run in fifty ended in another state."}, "notes": ["The values with spin–orbit coupling rest on a further run, with no atom moved. All the others leave it out. In our tests on four compounds of Pb, formation energies lay 0.12 eV per atom below measured enthalpies on average without the coupling, and 0.03 below with it.", "The hull is built from a list of measured and predicted phases of these elements, in the same method. Most of those were relaxed by a learned potential and then loosely by DFT, which in a few left the potential's cell as it was.", "In our tests the cohesive energies of 22 transition metals missed by 0.4 eV per atom on average, and a compound carries its elements' errors in proportion.", "Without spin–orbit coupling, which lowers free atoms of Tl, Pb, Bi and Po, the cohesive energy is too high.", "A label such as Bi1 counts that element's sites, in the structure's order.", "The formation energy is relative to rhombohedral Bi, ω-Ti (lower in r²SCAN than its usual form) and O₂ molecules.", "The relaxed crystal is itself among the listed phases, one from the Materials Project.", "With spin–orbit coupling a gap in r²SCAN is usually too narrow, so it needn't be nearer the real one than the gap without."], "caution": "Some of these results are doubtful; see the notes after them.", "values": {"formation_energy_eV_per_atom": -2.046, "energy_above_hull_meV_per_atom": 37, "cohesive_energy_eV_per_atom": 4.98, "band_gap_eV": 2.91, "gap_is_direct": false, "least_direct_gap_eV": 3.18, "density_g_per_cm3": 7.41, "volume_Å3_per_atom": 15.28, "magnetic_order": "none", "formation_energy_with_spin_orbit_eV_per_atom": -1.923, "band_gap_with_spin_orbit_eV": 2.61, "least_direct_gap_with_spin_orbit_eV": 2.91, "dimensions_of_bonding": 3, "is_polar": false, "nearest_neighbours_Å": {"Ti–O": 1.77, "Bi–O": 2.15}, "neighbours": {"Bi1 and Bi2": "7 O at 2.15 to 2.86 Å [more O from 3.05 Å]", "Ti": "5 O at 1.77 to 2.00 Å", "O1": "4 Bi (1 at 2.15, 1 at 2.24 and 2 at 2.64 Å, the nearest two 118° apart)", "O2": "1 Ti at 1.77 Å and 2 Bi at 2.55 Å", "O3 and O5": "1 Ti at 1.88 to 1.90 Å and 3 Bi (2 at 2.30 to 2.31 and 1 at 2.80 to 2.86 Å)", "O4": "2 Ti at 2.00 Å (155° apart) and 2 Bi at 2.36 and 2.60 Å"}, "shortest_distances_of_other_pairs_Å": {"Bi–Ti": 3.33, "Bi–Bi": 3.76, "Ti–Ti": 3.91}, "lowest_mixture_of_other_formulas": [{"formula": "Bi4Ti3O12", "space_group": "Aea2", "share_of_atoms": 0.742, "formation_energy_eV_per_atom": -2.29, "structure_is_from": "the Materials Project"}, {"formula": "Bi12TiO20", "space_group": "I23", "share_of_atoms": 0.258, "formation_energy_eV_per_atom": -1.485, "structure_is_from": "the Materials Project"}], "energy_above_that_mixture_meV_per_atom": 37}, "structure": {"cell": {"a": 11.313, "b": 3.913, "c": 11.049}, "sites": [["Bi", "4c", 0.0807, 0.25, 0.2168], ["Bi", "4c", 0.1386, 0.25, 0.552], ["Ti", "4c", 0.2101, 0.25, 0.8639], ["O", "4c", 0.0107, 0.25, 0.3976], ["O", "4c", 0.0609, 0.25, 0.8159], ["O", "4c", 0.2546, 0.25, 0.0293], ["O", "4c", 0.2525, 0.25, 0.3725], ["O", "4c", 0.3134, 0.25, 0.7308]], "relaxed_in": "r²SCAN", "before_relaxation": {"source": "a calculated one from the Alexandria database", "space_group": "Pnma", "cell": {"a": 11.175, "b": 3.925, "c": 11.374}, "sites": [["Bi", "4c", 0.0924, 0.25, 0.2215], ["Bi", "4c", 0.1382, 0.25, 0.5525], ["Ti", "4c", 0.1995, 0.25, 0.87], ["O", "4c", 0.0054, 0.25, 0.3984], ["O", "4c", 0.0461, 0.25, 0.8287], ["O", "4c", 0.2441, 0.25, 0.0319], ["O", "4c", 0.2544, 0.25, 0.3753], ["O", "4c", 0.2965, 0.25, 0.732]]}}, "notes_on_the_results": {"notes": ["DFT reaches this structure both by itself and after a learned potential has taken the relaxation's first steps. No distortion of lower symmetry was looked for, except any that an order of spins or orbitals brings, so the crystal may be unstable against one.", "Through its 7 O, Bi1 shares edges with 5 Bi and 2 Ti, and corners with 2 Bi and 3 Ti. Through its 7 O, Bi2 shares edges with 7 Bi and 2 Ti, and corners with 2 Bi and 1 Ti. Through its 5 O, Ti shares edges with 4 Bi, and corners with 4 Bi and 2 Ti (Ti–O–Ti 155°).", "The strongest bonds, judged by their lengths, form a three-dimensional network, which would be layers without the Bi–O bonds of 2.64 Å or more.", "Another structure of this formula, one from the Materials Project in space group Cmc2_1, lies 23 meV per atom below the crystal. That structure has a formation energy of −2.069 eV per atom and 15.5 Å³ per atom, and is listed with 16 atoms in its primitive cell. On its own mesh of k-points, that structure's gap is 3.1 eV in r²SCAN.", "No moments survive from a start with parallel spins.", "The band gap is indirect, from the zone-boundary point k = (0, 0.5, 0.5) to a point near k = (0, 0.17, 0). The least direct gap lies at a point near k = (0, 0.11, 0). Here k is in the reciprocal axes of the conventional cell.", "Its band edges weren't searched for again with spin–orbit coupling, so its gap with that may be too wide.", "Without spin–orbit coupling, a wide gap in r²SCAN of an oxide of Bi is typically within about 10% of the measured edge of absorption."]}, "run_times": {"relaxation_and_ground_state": ["The learned potential PET-MAD, first guess at the structure, which DFT may not use (32 atoms): 17 s on 4 vCPUs (AMD EPYC).", "r²SCAN single point, 3 runs (32 atoms): from 18 s (12 k-points) to 44 s (20 k-points, spin-polarised) on 4 vCPUs (AMD EPYC), summing to 1.7 min.", "r²SCAN relaxation, 4 runs (32 atoms): from 14 s (12 k-points, 5 steps) to 27 s (20 k-points, 11 steps) on 16 vCPUs (AMD EPYC), summing to 73 s.", "r²SCAN single point with band energies, 2 runs (32 atoms, 20 k-points): 13 s (bands at 19 k-points) and 22 s (bands at 60 k-points) on 16 vCPUs (AMD EPYC).", "r²SCAN single point with band energies (32 atoms, 20 k-points, bands at 6 k-points): 26 s on 4 vCPUs (AMD EPYC).", "r²SCAN+SOC single point with band energies (32 atoms, 12 k-points, bands at 14 k-points): 36 s on 16 vCPUs (AMD EPYC).", "Together these used 48 vCPU-minutes."]}}